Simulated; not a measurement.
{"formula": "Sc3ZrCu2", "space_group": "P4mm", "property": "Bader charges", "method": {"name": "r²SCAN, with Bader's analysis of the density", "program": "our DFT code", "known_error": "In our tests on over 100 crystals, our DFT code's and VASP's mean charges of an element differed by 0.01 e in the median, and by about 0.3 e at most, in perchlorates, where our DFT code's match a calculation with all the electrons."}, "notes": ["Sites are numbered by element in the order of the structure's list, and are given only where an element's atoms differ by 0.05 e or more.", "A Bader charge is not an oxidation state: in a salt it's usually smaller, and in an alloy it also counts how the atoms share the space.", "Our own script averages the atoms' charges, and gives any maximum of the density on a bond between two like atoms of a non-metal or metalloid to those atoms.", "Electrons between the atoms, as in an electride, count as an atom's unless the density has a maximum there.", "The remaining notes are on the crystal's structure and ground state.", "r²SCAN can give a metal moments that are too large, or that the real one lacks, and can choose the wrong order."], "caution": "The crystal's structure or ground state is in some doubt; see the notes after the results.", "structure": {"cell": {"a": 3.222, "c": 11.267}, "sites": [["Sc", "1a", 0, 0, 0], ["Sc", "1a", 0, 0, 0.2916], ["Sc", "1b", 0.5, 0.5, 0.5014], ["Zr", "1b", 0.5, 0.5, 0.7996], ["Cu", "1a", 0, 0, 0.6449], ["Cu", "1b", 0.5, 0.5, 0.1489]], "relaxed_in": "r²SCAN", "starting_structure": "a calculated one from the Open Quantum Materials Database"}, "values": {"mean_charges_e": {"Sc": 1.11, "Zr": 0.13, "Cu": -1.62}, "charges_of_unlike_sites_e": {"Sc1": 1.27, "Sc2": 1.04, "Sc3": 1.03, "Cu1": -1.53, "Cu2": -1.7}, "mean_basin_volumes_Å3": {"Sc": 14.7, "Zr": 23.7, "Cu": 23.6}, "electrons_outside_the_atoms_per_formula_unit": 0.24}, "ground_state": {"method": "r²SCAN", "program": "our DFT code", "energy_above_hull_meV_per_atom": 79, "magnetic_order": "ferromagnetic"}, "notes_on_the_results": {"notes": ["The density has maxima away from the nuclei, whose 0.24 electrons per formula unit belong to no atom.", "The remaining notes are on the crystal's structure and ground state.", "Another structure of this formula, one from Alexandria in space group P4/mmm, lies 49 meV per atom below the crystal."]}, "run_times": {"this_property": ["Our DFT code, r²SCAN single point with Bader charges (6 atoms, 1,024 k-points, spin-polarised): 4.5 min on 4 vCPUs (Intel Xeon)."]}}